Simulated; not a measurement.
{"formula": "Pb2SnO4", "space_group": "P4_2/mbc", "property": "phonon spectrum", "method": {"name": "harmonic phonons by finite displacements in r²SCAN", "program": "The DFT code for the forces and phonopy 4.13 for the interpolation, with our own scripts for the force constants and sums", "known_error": "In our tests of r²SCAN on insulators without moments, the highest optical frequency at Γ, without any longitudinal shift, was typically 1.3% from the measured one (91 crystals) and the entropy at 298 K 1.2% (62), with nine in ten within about 6 and 4%, but one soft polar mode was 30% too low."}, "notes": ["The force constants are from frozen waves at 6 distinct wavevectors, on a superlattice that is at least 12 Å across.", "The LO–TO splitting is from Born charges and ε∞ found by perturbation theory with r²SCAN.", "The sums over the modes are given whether or not the crystal survives to each temperature, and leave out anharmonicity and thermal expansion.", "An instability between the calculated wavevectors could be missed, as could a weak one to a uniform strain.", "The Debye temperature is that of a Debye spectrum with the same mean frequency, and can lie far from the usual one, which rests on the sound waves.", "A negative frequency is an imaginary one.", "The vibrations are calculated without spin–orbit coupling, which can shift them with such heavy atoms.", "The remaining notes are on the crystal's structure and ground state.", "The gap in r²SCAN is typically 20 to 30% too narrow, by our tests.", "With spin–orbit coupling a gap in r²SCAN is usually too narrow, so it needn't be nearer the real one than the gap without."], "caution": "Some of these results are doubtful; see the notes after them.", "values": {"has_imaginary_modes": false, "highest_frequency_cm-1": 615, "optical_frequencies_at_gamma_cm-1": [35, 35, 46, 56, 56, 60, 60, 69, 69, 76, 79, 82, 82, 85, 86, 92, 92, 94, 97, 110, 110, 115, 120, 129, 135, 139, 139, 143, 159, 167, 167, 176, 176, 188, 193, 199, 199, 245, 245, 273, 290, 299, 301, 316, 316, 335, 344, 348, 348, 375, 375, 398, 405, 411, 413, 413, 434, 437, 437, 461, 464, 464, 486, 489, 494, 503, 503, 522, 523, 523, 534, 550, 550, 561, 561, 563, 571, 581, 605, 610, 615], "frequencies_at_zone_boundary_cm-1": {"M": [13, 13, 28, 28, 38, 38, 45, 45, 63, 63, 75, 75, 77, 77, 84, 84, 90, 90, 91, 91, 93, 93, 111, 111, 117, 117, 128, 128, 141, 141, 152, 152, 168, 168, 182, 182, 191, 191, 199, 199, 245, 245, 293, 293, 307, 307, 316, 316, 322, 322, 353, 353, 375, 375, 406, 406, 410, 410, 415, 415, 438, 438, 486, 486, 493, 493, 503, 503, 503, 503, 504, 504, 524, 524, 564, 564, 570, 570, 576, 576, 600, 600, 612, 612], "X": [29, 29, 37, 37, 38, 38, 46, 46, 53, 53, 72, 72, 77, 77, 86, 86, 88, 88, 90, 90, 100, 100, 102, 102, 121, 121, 128, 128, 143, 143, 151, 151, 168, 168, 182, 182, 190, 190, 199, 199, 243, 243, 294, 294, 295, 295, 321, 321, 328, 328, 363, 363, 375, 375, 407, 407, 412, 412, 415, 415, 440, 440, 471, 471, 487, 487, 507, 507, 511, 511, 518, 518, 520, 520, 552, 552, 566, 566, 577, 577, 604, 604, 612, 612], "Z": [29, 29, 43, 43, 56, 56, 60, 60, 62, 62, 62, 62, 74, 74, 74, 74, 77, 77, 82, 82, 115, 115, 124, 124, 131, 131, 141, 141, 162, 162, 165, 165, 182, 182, 182, 182, 204, 204, 215, 215, 224, 224, 229, 229, 287, 287, 316, 316, 334, 334, 339, 339, 412, 412, 420, 420, 423, 423, 428, 428, 438, 438, 445, 445, 472, 472, 518, 518, 527, 527, 528, 528, 539, 539, 556, 556, 566, 566, 574, 574, 597, 597, 599, 599], "R": [36, 36, 40, 40, 50, 50, 54, 54, 64, 64, 65, 65, 70, 70, 70, 70, 87, 87, 89, 89, 117, 117, 118, 118, 135, 135, 137, 137, 162, 162, 163, 163, 183, 183, 184, 184, 205, 205, 210, 210, 226, 226, 228, 228, 302, 302, 310, 310, 325, 325, 340, 340, 409, 409, 411, 411, 425, 425, 426, 426, 447, 447, 448, 448, 490, 490, 497, 497, 525, 525, 527, 527, 544, 544, 548, 548, 569, 569, 577, 577, 598, 598, 598, 598], "A": [42, 42, 42, 42, 48, 48, 48, 48, 58, 58, 58, 58, 79, 79, 79, 79, 86, 86, 86, 86, 116, 116, 116, 116, 136, 136, 136, 136, 162, 162, 162, 162, 184, 184, 184, 184, 211, 211, 211, 211, 226, 226, 226, 226, 311, 311, 311, 311, 323, 323, 323, 323, 421, 421, 421, 421, 422, 422, 422, 422, 444, 444, 444, 444, 486, 486, 486, 486, 526, 526, 526, 526, 554, 554, 554, 554, 570, 570, 570, 570, 598, 598, 598, 598]}, "dispersion_cm-1": {"(ζ, 0, 0)": {"ζ = 0": [0, 0, 0, 35, 35, 46, 56, 56, 60, 61, 69, 75, 76, 79, 82, 82, 85, 86, 93, 94, 94, 97, 110, 110, 115, 120, 129, 135, 139, 139, 143, 159, 167, 167, 176, 188, 191, 193, 199, 199, 245, 245, 273, 290, 299, 301, 316, 323, 335, 344, 348, 372, 375, 375, 398, 405, 411, 413, 423, 434, 437, 437, 461, 464, 486, 489, 494, 503, 503, 519, 522, 523, 523, 534, 550, 559, 561, 563, 571, 581, 602, 605, 610, 615], "ζ = 1/4*": [15, 20, 26, 36, 37, 42, 50, 53, 57, 58, 71, 72, 78, 82, 82, 84, 85, 87, 90, 94, 97, 98, 106, 107, 119, 121, 129, 130, 140, 143, 146, 157, 168, 168, 177, 188, 189, 193, 199, 199, 244, 244, 280, 291, 297, 307, 310, 325, 330, 338, 355, 370, 375, 375, 401, 406, 409, 414, 418, 425, 438, 440, 467, 467, 486, 488, 500, 504, 505, 515, 519, 521, 522, 530, 551, 555, 563, 566, 573, 580, 602, 604, 611, 614], "ζ = 1/2": [29, 29, 37, 37, 38, 38, 46, 46, 53, 53, 72, 72, 77, 77, 86, 86, 88, 88, 90, 90, 100, 100, 102, 102, 121, 121, 128, 128, 143, 143, 151, 151, 168, 168, 182, 182, 190, 190, 199, 199, 243, 243, 294, 294, 295, 295, 321, 321, 328, 328, 363, 363, 375, 375, 407, 407, 412, 412, 415, 415, 440, 440, 471, 471, 487, 487, 507, 507, 511, 511, 518, 518, 520, 520, 552, 552, 566, 566, 577, 577, 604, 604, 612, 612]}, "(ζ, ζ, 0)": {"ζ = 0": [0, 0, 0, 35, 35, 46, 56, 56, 60, 61, 69, 75, 76, 79, 82, 82, 85, 86, 93, 94, 94, 97, 110, 110, 115, 120, 129, 135, 139, 139, 143, 159, 167, 167, 176, 188, 191, 193, 199, 199, 245, 245, 273, 290, 299, 301, 316, 323, 335, 344, 348, 372, 375, 375, 398, 405, 411, 413, 423, 434, 437, 437, 461, 464, 486, 489, 494, 503, 503, 519, 522, 523, 523, 534, 550, 559, 561, 563, 571, 581, 602, 605, 610, 615], "ζ = 1/4*": [-3, 19, 35, 37, 40, 42, 44, 49, 51, 62, 71, 75, 76, 80, 82, 82, 88, 88, 91, 93, 95, 98, 101, 111, 117, 121, 127, 129, 142, 143, 147, 155, 168, 168, 178, 187, 189, 192, 199, 199, 243, 244, 285, 292, 296, 311, 316, 317, 327, 333, 352, 367, 375, 375, 405, 406, 408, 412, 414, 422, 438, 441, 473, 474, 486, 488, 503, 503, 507, 510, 518, 519, 519, 523, 556, 562, 563, 568, 574, 579, 600, 604, 611, 614], "ζ = 1/2": [13, 13, 28, 28, 38, 38, 45, 45, 63, 63, 75, 75, 77, 77, 84, 84, 90, 90, 91, 91, 93, 93, 111, 111, 117, 117, 128, 128, 141, 141, 152, 152, 168, 168, 182, 182, 191, 191, 199, 199, 245, 245, 293, 293, 307, 307, 316, 316, 322, 322, 353, 353, 375, 375, 406, 406, 410, 410, 415, 415, 438, 438, 486, 486, 493, 493, 503, 503, 503, 503, 504, 504, 524, 524, 564, 564, 570, 570, 576, 576, 600, 600, 612, 612]}, "(0, 0, ζ)": {"ζ = 0": [0, 0, 0, 35, 35, 46, 56, 56, 60, 60, 69, 69, 76, 79, 82, 82, 86, 90, 93, 93, 94, 97, 110, 110, 115, 120, 129, 135, 139, 139, 143, 167, 167, 171, 176, 176, 188, 193, 199, 199, 245, 245, 273, 290, 299, 301, 316, 316, 335, 344, 348, 348, 375, 375, 398, 405, 413, 413, 434, 437, 437, 461, 464, 464, 468, 489, 494, 503, 503, 522, 523, 523, 534, 550, 550, 561, 561, 563, 571, 581, 588, 605, 610, 615], "ζ = 1/4*": [18, 18, 40, 40, 45, 56, 56, 58, 58, 58, 66, 66, 75, 77, 81, 81, 81, 84, 85, 85, 115, 118, 120, 123, 123, 127, 127, 130, 139, 139, 167, 173, 173, 181, 182, 182, 187, 188, 196, 196, 235, 235, 273, 277, 278, 297, 315, 315, 335, 341, 341, 343, 393, 393, 404, 414, 414, 419, 430, 438, 438, 439, 461, 461, 469, 489, 497, 507, 507, 526, 526, 539, 545, 545, 546, 556, 559, 559, 582, 582, 587, 595, 606, 610], "ζ = 1/2": [29, 29, 43, 43, 56, 56, 60, 60, 62, 62, 62, 62, 74, 74, 74, 74, 77, 77, 82, 82, 115, 115, 124, 124, 131, 131, 141, 141, 162, 162, 165, 165, 182, 182, 182, 182, 204, 204, 215, 215, 224, 224, 229, 229, 287, 287, 316, 316, 334, 334, 339, 339, 412, 412, 420, 420, 423, 423, 428, 428, 438, 438, 445, 445, 472, 472, 518, 518, 527, 527, 528, 528, 539, 539, 556, 556, 566, 566, 574, 574, 597, 597, 599, 599]}}, "density_of_states": {"bin_width_cm-1": 40, "percent_of_modes": [4, 14, 10, 8, 10, 3, 2, 5, 5, 2, 9, 5, 6, 7, 7, 3]}, "mean_frequency_cm-1": 285, "mean_frequency_by_element_cm-1": {"Pb": 92, "Sn": 204, "O": 401}, "debye_temperature_of_the_mean_frequency_K": 546, "widest_gap_cm-1": 0, "zero_point_energy_meV_per_atom": 53.0, "vibrational_free_energy_meV_per_atom": {"50 K": 52, "100 K": 48, "200 K": 33, "298 K": 9, "600 K": -104, "1000 K": -310}, "vibrational_entropy_J_per_K_mol_atoms": {"50 K": 4.2, "100 K": 10.1, "200 K": 19.8, "298 K": 27.4, "600 K": 43.0, "1000 K": 55.3}, "isochoric_heat_capacity_J_per_K_mol_atoms": {"50 K": 6.2, "100 K": 10.9, "200 K": 17.3, "298 K": 20.5, "600 K": 23.6, "1000 K": 24.5}, "isochoric_specific_heat_at_298_K_J_per_g_K": 0.241, "mean_on_site_force_constant_N_per_m": {"Pb": 161, "Sn": 391, "O": 174}, "rms_displacement_along_one_axis_at_298_K_Å": null, "rms_displacement_along_one_axis_at_0_K_Å": {"Pb": 0.035, "Sn": 0.033, "O": 0.061}, "rms_displacement_by_axis_at_298_K_Å": null}, "structure": {"cell": {"a": 8.807, "c": 6.347}, "sites": [["Pb", "8h", 0.1431, 0.1617, 0], ["Sn", "4d", 0, 0.5, 0.25], ["O", "8g", 0.335, 0.835, 0.25], ["O", "8h", 0.0962, 0.6231, 0]], "relaxed_in": "r²SCAN", "starting_structure": "a calculated one from the Materials Project"}, "ground_state": {"method": "r²SCAN", "program": "dft", "energy_above_hull_meV_per_atom": 0, "magnetic_order": "none"}, "notes_on_the_results": {"notes": ["The optical frequencies at Γ are without the shift of the longitudinal modes, which takes none above the highest.", "The zone's boundary is listed only where a wave doubles the cell. The softest mode there has 65% of its kinetic energy on Pb, 25% on Sn and 10% on O, and moves the atoms mostly perpendicular to c.", "The spectrum has no gap wider than 6 cm⁻¹.", "In the interpolation, a few waves near zero frequency give 26% of the atoms' mass-weighted mean square displacement when warm. So the displacements at 298 K are unsettled and may be far off, and those at 0 K and the sums at 50 to 200 K are less sure than the rest.", "The dispersion's lines are in the reciprocal axes of the conventional cell, and run from Γ up to the wave that doubles the primitive cell. A point with * is interpolated, which is least sure for the lowest branches, and can make a real mode imaginary. At ζ = 0 the longitudinal modes have their shift for that direction. Here the interpolation may well make the lowest modes too soft.", "The remaining notes are on the crystal's structure and ground state.", "The ground state's band edges weren't searched for again with spin–orbit coupling, so its gap with that may be too wide."]}, "run_times": {"this_property": ["r²SCAN single point (28 atoms, 64 k-points): 22 s on 4 vCPUs (AMD EPYC).", "r²SCAN single point, 57 runs: from 21 s (28 atoms, 64 k-points) to 63 s (56 atoms, 32 k-points) on 16 vCPUs (AMD EPYC), summing to 41 min.", "r²SCAN DFPT permittivity and Born charges with their ground state (28 atoms, 45 k-points, further k-points of its own for the field's response): 41 s on 16 vCPUs (AMD EPYC).", "phonopy, phonon spectrum and thermal properties from given force constants (28 atoms): 4 s on 4 vCPUs (AMD EPYC).", "phonopy, phonon density of states from given force constants (28 atoms): 2 s on 4 vCPUs (AMD EPYC).", "phonopy, phonon dispersion from given force constants (28 atoms): 2 s on 4 vCPUs (AMD EPYC).", "Together these used 11 vCPU-hours."]}}